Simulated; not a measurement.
{"formula": "Ti4TaAl3", "space_group": "P4/mmm", "property": "plasma frequency and Fermi velocity", "method": {"name": "r²SCAN", "program": "The DFT code and BoltzTraP2 26.3.1", "known_error": "In our tests on 28 metals, its plasma frequencies missed the measured ones by 13% in the median and were mostly too high, most of all in the magnets Fe and FeSn, at 1.7 and 2.6 times the measured."}, "notes": ["BoltzTraP2 interpolated the bands from 369 irreducible k-points. The sums over the Fermi surface are at 300 K, without spin–orbit coupling. The plasma frequency is Drude's, unscreened. All electrons are taken to have one mean free path λ, which isn't calculated. Correlations that make electrons heavier are left out.", "These are the figures of the magnetic order that is given, and can change much with that order."], "caution": "The crystal's structure or ground state is in some doubt; see the notes after the results.", "values": {"plasma_frequency_eV": 2.52, "rms_fermi_velocity_1e5_m_per_s": 2.52, "resistivity_times_mean_free_path_1e-16_ohm_m2": 20.4, "lowest_plasma_frequency_eV": 1.65, "highest_plasma_frequency_eV": 2.86, "resistivity_times_mean_free_path_along_best_axis_1e-16_ohm_m2": 16.0, "resistivity_times_mean_free_path_along_worst_axis_1e-16_ohm_m2": 44.2}, "structure": {"cell": {"a": 4.09, "c": 7.848}, "sites": [["Ti", "4i", 0, 0.5, 0.252], ["Ta", "1a", 0, 0, 0], ["Al", "1b", 0, 0, 0.5], ["Al", "1c", 0.5, 0.5, 0], ["Al", "1d", 0.5, 0.5, 0.5]], "relaxed_in": "r²SCAN", "starting_structure": "a calculated one from the Alexandria database"}, "ground_state": {"method": "r²SCAN", "program": "dft", "energy_above_hull_meV_per_atom": 34, "magnetic_order": "antiferromagnetic", "kind_of_order_is_decided_in_this_method": false}, "notes_on_the_results": {"notes": ["The plasma frequency is 2.86 eV in the ab plane and 1.65 along c, with a root mean square of 2.52. On their own k-mesh, these sums have 0.63 states per eV and atom at the Fermi level.", "The resistivity times λ is 16.0 × 10⁻¹⁶ Ω m² in the ab plane and 44.2 along c, with a harmonic mean of 20.4.", "The remaining notes are on the crystal's structure and ground state.", "The magnetic order is undecided, since the lowest states are too close to rank with confidence. Only some starts reach its moments, and DFT often gives such a metal moments that the real one lacks, so this one's may not be real."]}, "run_times": {"this_property": ["r²SCAN single point with band energies, 5 runs (8 atoms, 648 k-points, spin-polarised): from 15 s (bands at 65 k-points) to 23 s (bands at 320 k-points) on 16 vCPUs (AMD EPYC), summing to 98 s.", "BoltzTraP2, band interpolation and Boltzmann transport, 3 runs (8 atoms): from 5 s (10 bands, 65 irreducible k-points) to 6 s (12 bands, 369 irreducible k-points) on 4 vCPUs (AMD EPYC), summing to 17 s.", "Together these used 27 vCPU-minutes."]}}